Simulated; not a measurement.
{"formula": "WFeNiIr", "space_group": "I-4m2", "property": "magnetic ground state among collinear orders", "method": {"name": "r²SCAN", "program": "dft", "known_error": "On metals of V to Ni other than oxides and halides in our tests, it told rightly whether a magnet has a net moment or is an antiferromagnet in 82 of 96, made strong magnets' net moments 14% too large on average, and gave moments to 13 of 22 that have no magnetic order. Its competing phases and elements may have used any of our builds. Put on one zero, their energies agreed within 0.13 meV per atom in nine of ten, but about one magnetic run in fifty ended in another state."}, "notes": ["The moments are spins alone, and a site's is that within a sphere whose radius is about 0.4 of its atom's shortest bond.", "The values with spin–orbit coupling rest on a further run, with no atom moved and the spins started along c. All the others leave it out.", "Moments that are too large can reverse the polarisation's sign, as they do in iron.", "r²SCAN puts the magnetic metals Cr, Fe and Co too low in energy beside many of their compounds, so one that has been made can seem unstable, most of all where that element is among its competing phases.", "In our tests r²SCAN made most magnetic metals' net moments too large, a few by over half. A weak moment can be several times too large, and even a large one may not be real."], "caution": "Some of these results are doubtful; see the notes after them.", "structure": {"cell": {"a": 3.723, "c": 7.53}, "sites": [["W", "2a", 0, 0, 0], ["Fe", "2b", 0, 0, 0.5], ["Ni", "2c", 0, 0.5, 0.25], ["Ir", "2d", 0, 0.5, 0.75]], "relaxed_in": "r²SCAN", "starting_structure": "a calculated one from the Alexandria database"}, "values": {"magnetic_order": "ferromagnetic", "kind_of_order_is_decided_in_this_method": true, "net_moment_μB_per_formula_unit": 2.68, "magnetisation_T": 0.6, "site_moments_μB": {"W": -0.23, "Fe": 2.78, "Ni": 0.18, "Ir": 0.13}, "spin_polarisation_at_fermi_level_percent": -14, "with_spin_orbit": {"sizes_of_spin_moments_μB": {"W": 0.22, "Fe": 2.77, "Ni": 0.18}, "net_spin_moment_μB_per_formula_unit": 2.68}, "without_it_on_the_same_k_points": {"sizes_of_spin_moments_μB": {"W": 0.23, "Fe": 2.78, "Ni": 0.19}, "net_spin_moment_μB_per_formula_unit": 2.68}, "list_of_orders": [{"order": "parallel spins", "energy_meV_per_magnetic_atom": 0}, {"order": "spins opposed in 1/4 of the Fe–Fe pairs at 3.72 Å and 1/4 at 4.59 Å", "energy_meV_per_magnetic_atom": 58}, {"order": "spins opposed in half of the Fe–Fe pairs at 3.72 Å and 1/4 at 4.59 Å", "energy_meV_per_magnetic_atom": 76}, {"order": "spins opposed in half of the Fe–Fe pairs at 3.72 Å and half at 4.59 Å", "energy_meV_per_magnetic_atom": 138}, {"order": "spins opposed in all of the Fe–Fe pairs at 3.72 Å and half at 4.59 Å", "energy_meV_per_magnetic_atom": 141}]}, "ground_state": {"method": "r²SCAN", "program": "dft", "energy_above_hull_meV_per_atom": 64}, "notes_on_the_results": {"notes": ["By their coarse meshes of k-points, the list's energies can be several meV off.", "The polarisation is averaged over about 0.1 eV, and is negative since it favours the minority spin.", "This is the lowest state found from eight collinear starts. The list's distances and energies, per Fe, are from rougher runs with fewer k-points, on the structure relaxed from parallel spins. With the two compared states relaxed and with the full k-points, the best other state of short period (spins opposed in half of the pairs at 3.72 Å and half at 4.59 Å) lies 137 meV per Fe higher. An order that turns over less often, as with two layers up and two down, or unevenly, as with one spin in four, lies closer to parallel spins, at +58 meV per Fe with the full k-points, but isn't counted as the best other state. At least one more order whose period is longer than the shortest in its direction lies closer too, and isn't counted either. The list leaves out further states, from +147 up."]}}